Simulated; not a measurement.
{"formula": "La2NiIr4Sn3", "space_group": "P-4m2", "property": "plasma frequency and Fermi velocity", "method": {"name": "r²SCAN", "program": "The DFT code and BoltzTraP2 26.3.1", "known_error": "In our tests on 28 metals, its plasma frequencies missed the measured ones by 13% in the median and were mostly too high, most of all in the magnets Fe and FeSn, at 1.7 and 2.6 times the measured."}, "notes": ["BoltzTraP2 interpolated the bands from 144 irreducible k-points. The sums over the Fermi surface are at 300 K, without spin–orbit coupling. The plasma frequency is Drude's, unscreened. All electrons are taken to have one mean free path λ, which isn't calculated. Correlations that make electrons heavier are left out.", "These are the figures of the magnetic order that is given, and can change much with that order.", "The remaining notes are on the crystal's structure and ground state.", "r²SCAN can give a metal moments that are too large, or that the real one lacks, and can choose the wrong order."], "caution": "The crystal's structure or ground state is in some doubt; see the notes after the results.", "structure": {"cell": {"a": 4.355, "c": 10.992}, "sites": [["La", "2g", 0, 0.5, 0.2418], ["Ni", "1a", 0, 0, 0], ["Ir", "1c", 0.5, 0.5, 0.5], ["Ir", "1d", 0, 0, 0.5], ["Ir", "2g", 0, 0.5, 0.8698], ["Sn", "1b", 0.5, 0.5, 0], ["Sn", "2g", 0, 0.5, 0.6321]], "relaxed_in": "r²SCAN", "starting_structure": "a calculated one from the Alexandria database"}, "values": {"plasma_frequency_eV": 2.44, "rms_fermi_velocity_1e5_m_per_s": 3.02, "resistivity_times_mean_free_path_1e-16_ohm_m2": 26.8, "lowest_plasma_frequency_eV": 1.0, "highest_plasma_frequency_eV": 2.9, "resistivity_times_mean_free_path_along_best_axis_1e-16_ohm_m2": 19.3, "resistivity_times_mean_free_path_along_worst_axis_1e-16_ohm_m2": 124}, "ground_state": {"method": "r²SCAN", "program": "dft", "energy_above_hull_meV_per_atom": 88, "magnetic_order": "antiferromagnetic", "kind_of_order_is_decided_in_this_method": false}, "notes_on_the_results": {"notes": ["The plasma frequency is 2.90 eV in the ab plane and 1.00 along c, with a root mean square of 2.44. On their own k-mesh, these sums have 0.52 states per eV and atom at the Fermi level.", "The resistivity times λ is 19.3 × 10⁻¹⁶ Ω m² in the ab plane and 124 along c, with a harmonic mean of 26.8.", "The remaining notes are on the crystal's structure and ground state.", "The magnetic order is undecided, since the lowest states are too close to rank with confidence."]}, "run_times": {"this_property": ["r²SCAN single point with band energies, 5 runs (20 atoms, 256 k-points, spin-polarised): from 65 s (bands at 63 k-points) to 15 min (bands at 320 k-points) on 16 vCPUs, summing to 33 min.", "BoltzTraP2, band interpolation and Boltzmann transport, 3 runs (20 atoms, 32 bands): from 4 s (144 irreducible k-points) to 5 s (63 irreducible k-points) on 4 vCPUs (AMD EPYC), summing to 14 s.", "Together these used 8.8 vCPU-hours."]}}